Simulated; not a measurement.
{"formula": "Sr5Sn2Bi", "space_group": "I4/mcm", "property": "Bader charges", "method": {"name": "r²SCAN, with Bader's analysis of the density", "program": "our DFT code", "known_error": "In our tests on over 100 crystals, our DFT code's and VASP's mean charges of an element differed by 0.01 e in the median, and by about 0.3 e at most, in perchlorates, where our DFT code's match a calculation with all the electrons."}, "notes": ["A Bader charge is not an oxidation state: in a salt it's usually smaller, and in an alloy it also counts how the atoms share the space.", "Our own script averages the atoms' charges, and gives any maximum of the density on a bond between two like atoms of a non-metal or metalloid to those atoms.", "Electrons between the atoms, as in an electride, count as an atom's unless the density has a maximum there.", "The values leave out spin–orbit coupling."], "caution": "The crystal's structure or ground state is in some doubt; see the notes after the results.", "structure": {"cell": {"a": 8.663, "c": 16.086}, "sites": [["Sr", "4c", 0, 0, 0], ["Sr", "16l", 0.169, 0.669, 0.1435], ["Sn", "8h", 0.3776, 0.8776, 0], ["Bi", "4a", 0, 0, 0.25]], "relaxed_in": "r²SCAN", "starting_structure": "a calculated one from the Alexandria database"}, "values": {"mean_charges_e": {"Sr": 1.28, "Sn": -1.94, "Bi": -2.16}, "mean_basin_volumes_Å3": {"Sr": 24.4, "Sn": 52.2, "Bi": 67.0}, "electrons_outside_the_atoms_per_formula_unit": 0.35}, "ground_state": {"method": "r²SCAN", "program": "our DFT code", "energy_above_hull_meV_per_atom": 0, "magnetic_order": "ferromagnetic", "kind_of_order_is_decided_in_this_method": false}, "notes_on_the_results": {"notes": ["The density has maxima away from the nuclei, whose 0.35 electrons per formula unit belong to no atom.", "The basins leave out 3% of the cell, where the density is under 0.001 electrons per bohr³ or belongs to no atom.", "The remaining notes are on the crystal's structure and ground state.", "The magnetic order is undecided, since a rougher run with opposed spins, which are slight within the atomic spheres, ended near or below parallel spins and wasn't followed up. DFT often gives a metal weak moments that the real one lacks, so this one's may not be real."]}, "run_times": {"this_property": ["Our DFT code, r²SCAN single point with Bader charges (16 atoms, 147 k-points, spin-polarised): 55 s on 16 vCPUs (AMD EPYC)."]}}